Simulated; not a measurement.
{"formula": "Y3MnGaS7", "space_group": "P6_3", "property": "lattice thermal conductivity", "of": {"temperature_K": 600}, "method": {"name": "the phonons' Boltzmann equation with three-phonon, four-phonon and isotope scattering but none by spins, and wave-like tunnelling between branches, on forces from r²SCAN", "program": "The DFT code, phono3py 4.13 and FourPhonon 1.3, with our own scripts for the force constants", "known_error": "In our test of r²SCAN near 300 K on 7 crystals with such strongly damped phonons, it was typically a factor of 1.4 from the measured value, and mostly too low. None of those was a metal or a magnet, or held hydrogen."}, "notes": ["The crystal is taken as perfectly ordered, and any mixing of its elements on one kind of site, as in a solid solution, would usually lower the conductivity, and greatly if their masses differ widely.", "The conductivity is a mean over directions, for the perfect lattice as it is at 0 K, whether or not that survives to this temperature.", "The force constants were fitted to the forces in 58 randomly displaced supercells, with Born charges found by perturbation theory with PBEsol+U, on the crystal as relaxed in that, with a U of 3.9 eV on Mn.", "The forces are those of the antiferromagnetic state that was calculated, at 0 K. Heat that the spins carry is left out, and so is their scattering of phonons. That scattering would lower the lattice's part, above all where the spins are disordered. In our test at 300 K, MnF₂, MnO and MnTe, and NiO and Fe₂O₃ with a U, came out at 0.7 to 1.4 times their measured conductivities, but Cr₂O₃ at 3.4 times.", "The strongest bonds set the cubic forces' share, which says little of a loosely held atom.", "The carriers' medians are weighted by the heat that each mode carries, and that of the free path needn't be the product of the other two. These medians follow whichever modes still carry the heat, so more scattering can raise them.", "Branches are counted from the lowest at each wavevector.", "The phonons' mesh has 225 wavevectors, and a listed mode's share of the heat is that of all its equivalent wavevectors together. The modes nearest Γ also stand for the longer waves that the mesh misses, so their shares, and those of the lowest frequencies, depend on the mesh.", "Tunnelling between branches is in the conductivity, and is left out of the shares of the heat and of the medians.", "An element's sites are numbered in the order in which the structure lists them.", "The heat capacity and the diffusivity too are the vibrations' alone.", "Wavevectors q are in the reciprocal axes of the conventional cell.", "The remaining notes are on the crystal's structure and ground state.", "r²SCAN can choose the wrong magnetic order, or give one to a crystal that really has none."], "caution": "Some of these results are doubtful; see the notes after them.", "structure": {"cell": {"a": 9.693, "c": 6.147}, "sites": [["Y", "6c", 0.1516, 0.3794, 0], ["Mn", "2a", 0, 0, 0.3211], ["Ga", "2b", "1/3", "2/3", 0.4251], ["S", "2b", "1/3", "2/3", 0.7907], ["S", "6c", 0.0912, 0.5724, 0.2658], ["S", "6c", 0.1044, 0.2425, 0.587]], "relaxed_in": "r²SCAN", "starting_structure": "a guess, made by putting other elements into another crystal's structure, and relaxing or resizing it with learned potentials"}, "values": {"conductivity_W_per_m_K": 1.1, "conductivity_by_axis_W_per_m_K": {"a": 0.92, "b": 0.92, "c": 1.4}, "isotopically_pure_conductivity_W_per_m_K": 1.1, "conductivity_in_100_nm_grains_W_per_m_K": 0.95, "conductivity_by_axis_within_one_100_nm_grain_W_per_m_K": {"a": 0.81, "b": 0.81, "c": 1.2}, "frequency_below_which_heat_is_carried_in_100_nm_grains_cm-1": {"50%": 45, "90%": 120}, "percent_of_heat_by_the_lowest_three_branches_in_100_nm_grains": 78, "lattice_thermal_diffusivity_mm2_per_s": 0.56, "isochoric_heat_capacity_MJ_per_m3_K": 1.94, "heat_carriers": {"median_free_path_nm": 17, "median_speed_km_per_s": 2.7, "median_lifetime_ps": 4.9, "percent_of_heat_capacity_that_carries_half_the_heat": 0.39}, "frequency_below_which_heat_is_carried_cm-1": {"50%": 42, "90%": 101}, "percent_of_heat_by_frequency_cm-1": {"0 to 40": 43, "40 to 60": 33, "60 to 80": 9, "80 to 100": 5, "100 to 120": 2, "120 to 140": 1, "140 to 160": 3, "over 160": 4}, "percent_of_heat_by_branch": {"1": 31, "2": 26, "3": 25, "4": 2, "5": 1, "6": 1, "7 to 72": 14}, "modes_that_carry_the_most_heat": [{"branch": 3, "at": "q = (1/5, 0, 1/9)", "equivalent_wavevectors": 12, "frequency_cm-1": 51, "speed_km_per_s": 4.5, "lifetime_ps": 4.0, "percent_of_heat": 7.4}, {"branch": 3, "at": "q = (1/5, 0, 0)", "equivalent_wavevectors": 6, "frequency_cm-1": 40, "speed_km_per_s": 4.5, "lifetime_ps": 6.2, "percent_of_heat": 7.2}, {"branch": 1, "at": "q = (1/5, 0, 1/9)", "equivalent_wavevectors": 12, "frequency_cm-1": 28, "speed_km_per_s": 2.6, "lifetime_ps": 11, "percent_of_heat": 7.1}, {"branch": 3, "at": "q = (0, 0, 1/9)", "equivalent_wavevectors": 2, "frequency_cm-1": 31, "speed_km_per_s": 5.0, "lifetime_ps": 18, "percent_of_heat": 6.6}, {"branch": 2, "at": "q = (1/5, 0, 1/9)", "equivalent_wavevectors": 12, "frequency_cm-1": 30, "speed_km_per_s": 2.9, "lifetime_ps": 7.3, "percent_of_heat": 5.6}, {"branch": 1, "at": "q = (1/5, 0, 0)", "equivalent_wavevectors": 6, "frequency_cm-1": 24, "speed_km_per_s": 2.9, "lifetime_ps": 12, "percent_of_heat": 5.6}, {"branch": 2, "at": "q = (1/5, 0, 0)", "equivalent_wavevectors": 6, "frequency_cm-1": 25, "speed_km_per_s": 3.1, "lifetime_ps": 9.2, "percent_of_heat": 5.0}, {"branch": 1, "at": "q = (1/5, 0, 2/9)", "equivalent_wavevectors": 12, "frequency_cm-1": 41, "speed_km_per_s": 2.8, "lifetime_ps": 6.3, "percent_of_heat": 3.4}], "heat_capacity_weighted_anharmonic_linewidth_percent_of_frequency": 5.2, "cubic_forces_at_classical_thermal_displacements_percent_of_harmonic": 25, "four_phonon_percent_of_heat_carrying_phonons_scattering": 9, "tunnelling_percent_of_conductivity": 31}, "ground_state": {"method": "r²SCAN", "program": "dft", "energy_above_hull_meV_per_atom": 12, "magnetic_order": "antiferromagnetic"}, "notes_on_the_results": {"notes": ["The conductivity would be 7% higher without four-phonon scattering, and unchanged in the relaxation-time approximation.", "Our own correction for the longest sound waves, which phono3py's mesh samples poorly, gives 13% of the conductivity.", "The grains' walls are taken to scatter every phonon. The conductivity in grains includes 0.34 W/(m K) of tunnelling, which was calculated again with the walls' scattering added to the modes' widths. The values by axis within one grain include tunnelling.", "Tunnelling isn't calculated again for the mean values without four-phonon scattering and with one isotope of each element, but is held at 0.34 W/(m K).", "By the fitted force constants, the lowest optical mode at Γ is 64 cm⁻¹, moving the atoms mostly perpendicular to c, with 80% of its kinetic energy on Y and 19% on S; and the lowest mode of the waves that double the cell, at M, is 52 cm⁻¹, moving the atoms mostly perpendicular to c, with 55% of its kinetic energy on Y, 30% on S (15% on S3 and 13% on S2) and 10% on Mn. A mode can be low because its atoms are heavy, so these shares needn't show which atom is held most loosely.", "At 600 K its phonons are strongly damped. Heat then also shifts their frequencies, which is left out, and can change the value by a third or more.", "A separate calculation of its harmonic spectrum, by frozen waves, found no imaginary mode at its own wavevectors.", "The remaining notes are on the crystal's structure and ground state.", "Without a U, the gap in r²SCAN of a compound with moments on an open d shell can be several times too narrow."]}, "run_times": {"this_property": ["Drawing of randomly displaced supercells: 2 s on 4 vCPUs (AMD EPYC).", "r²SCAN single point, 62 runs (spin-polarised): from 18 s (72 atoms, 4 k-points) to 2.3 min (120 atoms, 12 k-points) on 16 vCPUs, summing to 38 min.", "PBEsol+U single point (24 atoms, 36 k-points, spin-polarised): 35 s on 4 vCPUs (AMD EPYC).", "PBEsol+U single point (24 atoms, 96 k-points, spin-polarised): 16 s on 16 vCPUs (AMD EPYC).", "PBEsol+U relaxation (24 atoms, 36 k-points, spin-polarised, 6 steps): 26 s on 16 vCPUs (AMD EPYC).", "PBEsol+U single point with band energies, 3 runs (24 atoms, 96 k-points, spin-polarised): from 44 s (bands at 51 k-points) to 68 s (bands at 98 k-points) on 16 vCPUs (AMD EPYC), summing to 2.8 min.", "PBEsol+U DFPT permittivity and Born charges with their ground state (24 atoms, 45 k-points, further k-points of its own for the field's response, spin-polarised): 94 s on 16 vCPUs (AMD EPYC).", "phono3py and FourPhonon, phonon Boltzmann transport with three-phonon scattering and randomly sampled four-phonon processes, after a fit of force constants to given forces (24 atoms, 225 three-phonon q-points): 3.1 min on 16 vCPUs (AMD EPYC).", "Together these used 12 vCPU-hours."]}}